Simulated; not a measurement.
{"film": "hydrogenated amorphous silicon carbide (SiC:H) with 42% H", "guest": "Rb", "charge": "+1", "method": "Plane-wave PAW DFT in our DFT code, at Γ, in fixed periodic cells with one added atom of the guest. Many starts were proposed by a learned potential, and r²SCAN found every structure here, with a cutoff of 330 eV, coarse grids and a held total spin. Energies are single points at those structures, with a free spin and the program's search for lower electronic states, in r²SCAN, r²SCAN+rVV10 and PBEsol at 570 eV, and in HSE06 and DD-PBE0 at 510 eV. (The cutoffs are smooth, and the program's warnings quote their upper ends, 10% higher.) Another method may prefer another site, spin or path than r²SCAN's. DD-PBE0 is PBE0 with 1/ε∞ of exact exchange, here 0.24. A full shell with a wide gap was tested for a magnetic state only in r²SCAN. There is no spin–orbit coupling, and no thermal or zero-point term. A cell's highest filled and lowest empty Kohn–Sham levels are given where they lie at the guest, shifted for its images, which can put them outside the gap.", "cells": "The film is modelled by 5 periodic cells, with no surface, which were chosen from 12 for a low energy and a wide gap. Each was built from chosen groups, with no dangling bond, by Wooten, Winer and Weaire's bond switching on our own rough springs, at a chosen 1.95 g/cm³, so its chemistry is assumed, and a deposited film has more defects. The learned potential PET-MAD-S 1.6 then relaxed each, with or without a brief anneal, and kept whichever of 70 or more local disturbances lowered it, and r²SCAN+rVV10 relaxed it to zero stress. This record uses 3 of them.", "check_against_measurements": "This film and charge haven't been checked. In the method's main check, which it missed, singly charged ions' barriers in SiO₂ and As₂Se₃ were about a quarter too low. Six looser comparisons were from 56% too low to 31% too high, and four disputed or doubtful measurements were missed by factors of 2 to 9.", "known_errors": "Cells' barriers scatter by a median 21% of their mean. A missed chain leaves a barrier too high, and a missed site too low. Searched twice as hard from another seed, 11 barriers under 2.8 eV moved by a mean of 7% (37% at worst). Higher ones are usually too high: 11 moved by a mean of 12% (39% at worst), mostly downwards. The RPA, at r²SCAN's structures, differed from 113 full shells' barriers by a mean of 4%, and VASP's r²SCAN from 14 barriers by 1%. In cells four times as large, 9 barriers at charge +1 moved by a mean of 1.4%, and 3 other saddles weren't found again. Real films have rarer and deeper traps, and other defects, than a few small cells do.", "film_alone": {"atoms_in_a_cell": {"Si": 40, "C": 44, "H": 60}, "density_g_per_cm3": 1.98, "r²SCAN_permittivity_at_Γ_as_a_median_of_three_cells": {"static": 5.76, "optical": 4.25}, "gap_at_Γ_eV": {"r²SCAN": 3.09, "r²SCAN+rVV10": 3.06, "PBEsol": 2.67, "HSE06": 3.7, "DD-PBE0": 4.37}}, "definitions": "A cell's barrier is the highest top on the lowest chain of hops found that takes the guest from its lowest site to a site at least 10 Å away, and counts from the lowest site. The search, in r²SCAN, pulled the guest from the low sites in many directions, ran elastic bands between some of them, converged the saddles that mattered, and relaxed to both sides of each. The other methods were run only at the first site and r²SCAN's one or two highest tops, so they can miss their own highest. It's that atom's own barrier, with no field and no other defect. The charge is the whole cell's, and the barrier has no correction for its images. The film's strain energy is that of its atoms as they stand, with the guest taken away, over the untouched film. Its lasting change compares the last site with the first, each emptied and relaxed. Two of the film's atoms count as bonded up to 0.33 Å over their covalent radii's sum, unless both are Si, Ge, B or P and they share two or more N, O or C neighbours. A bond is listed as broken or made only if their distance also changes by over 0.5 Å, and a metal's contacts with metals, Si or Ge aren't listed.", "this_charge's_mean_energy_over_the_stablest_at_mid-gap_eV": {"r²SCAN": 0.0, "HSE06": 0.0}, "mean_barrier_eV": {"r²SCAN": 2.03, "r²SCAN+rVV10": 2.03, "PBEsol": 1.72, "HSE06": 1.93, "DD-PBE0": 1.93}, "methods_spread_percent_of_r²SCAN's": 15, "methods_agree_on_the_cells'_order": true, "rates": {"about": "log₁₀ of the rate a second of such a move, from each method's mean barrier, with an assumed prefactor of 10¹³ a second, no field, and the film and the charge unchanged. An error of 0.2 eV is 1.5 powers of ten at 400 °C.", "100 °C": {"r²SCAN": -14.4, "r²SCAN+rVV10": -14.4, "PBEsol": -10.2, "HSE06": -13.1, "DD-PBE0": -13.1, "r²SCAN's_slowest_and_fastest_cells": [-20.6, -4.0]}, "400 °C": {"r²SCAN": -2.2, "r²SCAN+rVV10": -2.2, "PBEsol": 0.1, "HSE06": -1.4, "DD-PBE0": -1.4, "r²SCAN's_slowest_and_fastest_cells": [-5.6, 3.6]}}, "by_cell": {"cell 1": {"search": "160 pulls and 5 bands met 27 sites and 15 converged saddles, in 7,268 force calls, of which the last 3,886 gained little or nothing.", "barrier_eV": {"r²SCAN": 2.48, "r²SCAN+rVV10": 2.46, "PBEsol": 2.11, "HSE06": 2.43, "DD-PBE0": 2.42}, "r²SCAN": {"lowest_site": {"film's_bonds_changed": "none", "neighbours_Å": "H 2.34, H 2.47, H 2.53, H 2.62, H 2.74, H 2.85, H 2.95, H 2.98, H 3.02", "cell's_moment_μB": 0, "film's_strain_energy_eV": 0.24, "atoms_within_3.6_Å_of_the_guest_xyz": "H 1.50 0.64 -1.68; H -2.32 -0.79 0.33; H 1.01 -1.72 1.56; H 1.26 1.33 1.87; H -0.72 0.61 2.57; H -0.73 2.08 -1.80; H 1.53 2.51 -0.24; H -2.43 1.70 0.28; H 2.98 0.23 0.42; H -1.35 -1.05 2.49; H -1.12 2.90 0.31; H 1.10 -1.45 -2.54; H -2.02 0.44 -2.50; C -0.84 -0.32 3.13; H -1.36 -2.52 -1.76; Si -3.15 -1.01 -0.89; H 3.20 -0.81 -0.97; C -2.20 2.75 0.15; Si 1.46 1.58 -2.80; C 1.49 -2.19 2.43"}, "highest_top": {"distance_from_the_lowest_site_Å": 10.4, "film's_bonds_changed_since_then": "none", "neighbours_Å": "H 2.29, H 2.35, H 2.40, H 2.51, H 2.64, H 3.00, C 3.54", "cell's_moment_μB": 0, "film's_strain_energy_eV": 1.84, "atoms_within_3.6_Å_of_the_guest_xyz": "H -2.02 -0.18 -1.07; H 0.32 0.12 2.32; H 0.64 -0.16 -2.31; H -0.67 -1.55 1.85; H -1.43 -1.85 -1.23; C 1.26 0.66 2.26; C -2.26 -1.22 -0.92; C 1.55 0.43 -2.23; H -1.14 2.45 1.30; H -2.64 1.45 -0.07; C -1.70 -1.43 2.19; Si 1.60 2.20 -1.61; H 1.76 -2.46 -1.10; H -1.77 -0.44 2.65; Si 1.35 2.43 1.65; H -0.73 -3.26 0.16; Si 2.81 -0.27 1.80; C 2.34 2.47 0.06; Si -2.94 -1.59 0.77; C -0.34 3.19 1.40; Si 3.08 -0.48 -1.61; C 3.32 -1.21 0.22"}, "hops": [{"top_eV": 2.13, "neighbours_at_the_top_Å": "H 2.30, H 2.32, H 2.44, H 2.59, H 2.59, H 2.63, H 2.83, C 3.28", "next_site_eV": 0.01, "neighbours_there_Å": "H 2.44, H 2.59, H 2.83, H 2.90, H 2.97, H 3.00, H 3.02, H 3.04, H 3.04, H 3.08, C 3.17", "guest_moves_Å": 8.7, "film's_largest_move_Å": 0.3, "lesser_sites_passed": 1}, {"top_eV": 0.24, "neighbours_at_the_top_Å": "H 2.44, H 2.57, H 2.85, H 2.91, H 2.98, H 2.99, H 3.01, H 3.01, H 3.07, C 3.19", "next_site_eV": 0.01, "neighbours_there_Å": "H 2.44, H 2.59, H 2.82, H 2.90, H 2.97, H 3.00, H 3.01, H 3.04, H 3.04, H 3.09, C 3.17", "guest_moves_Å": 0.0, "film's_largest_move_Å": 1.8}, {"top_eV": 0.24, "neighbours_at_the_top_Å": "H 2.44, H 2.57, H 2.85, H 2.90, H 2.98, H 2.98, H 3.01, H 3.01, H 3.06, C 3.19", "next_site_eV": 0.01, "neighbours_there_Å": "H 2.44, H 2.59, H 2.82, H 2.90, H 2.97, H 3.00, H 3.01, H 3.04, H 3.04, H 3.11, C 3.17", "guest_moves_Å": 0.0, "film's_largest_move_Å": 1.8}, {"top_eV": 2.48, "neighbours_at_the_top_Å": "H 2.29, H 2.35, H 2.40, H 2.51, H 2.64, H 3.00, C 3.54", "next_site_eV": 0.87, "neighbours_there_Å": "H 2.31, H 2.43, H 2.52, H 2.58, H 2.65, H 2.73, H 2.85, C 3.05", "guest_moves_Å": 6.8, "film's_largest_move_Å": 0.7}], "film's_bonds_changed_at_the_end": "none", "lasting_change_in_the_film_eV": 0.0}}, "cell 2": {"search": "88 pulls and 2 bands met 29 sites and 10 converged saddles, in 4,616 force calls, of which the last 3,981 gained little or nothing.", "barrier_eV": {"r²SCAN": 2.34, "r²SCAN+rVV10": 2.35, "PBEsol": 1.98, "HSE06": 2.19, "DD-PBE0": 2.19}, "r²SCAN": {"lowest_site": {"film's_bonds_changed": "none", "neighbours_Å": "H 2.45, H 2.59, H 2.59, H 2.61, H 2.62, H 2.70, H 2.88, H 3.00, H 3.10", "cell's_moment_μB": 0, "film's_strain_energy_eV": 0.4, "atoms_within_3.6_Å_of_the_guest_xyz": "H -0.18 1.90 1.54; H -0.40 -1.81 1.81; H 0.73 -0.66 -2.40; H 1.57 -1.70 -1.20; H -2.32 -1.21 -0.11; H 1.72 2.08 -0.17; H 1.78 -0.52 2.20; H -1.20 2.45 -1.25; C 1.63 -1.25 -2.20; H -1.79 0.96 -2.34; C 0.36 -2.59 1.74; C -0.92 2.68 1.43; H -1.65 -0.74 -2.75; H -0.57 -3.19 -0.73; Si -2.03 2.65 -0.03; H 1.00 1.26 -2.97; Si -3.25 -0.33 -0.89; C -2.37 0.05 -2.52; H 3.28 -1.27 -0.04; Si 2.14 -1.95 2.01; H -0.98 0.41 3.36; C -3.33 1.30 0.04"}, "highest_top": {"distance_from_the_lowest_site_Å": 8.7, "film's_bonds_changed_since_then": "none", "neighbours_Å": "H 2.19, H 2.29, H 2.46, H 2.57, H 2.62, H 2.82, H 2.83, Si 2.87", "cell's_moment_μB": 0, "film's_strain_energy_eV": 1.45, "atoms_within_3.6_Å_of_the_guest_xyz": "H 1.87 0.21 -1.12; H 0.29 1.41 1.78; H -0.29 -0.59 -2.37; H -1.87 -0.45 -1.71; H -0.52 -1.19 2.27; C -2.56 -0.52 -0.87; H -0.04 -2.72 -0.73; H 2.18 -0.84 1.60; Si -2.12 -1.89 0.38; Si 2.75 0.96 -0.21; H 2.01 0.81 2.04; C -1.57 -1.43 2.12; C 2.69 0.11 1.53; H 1.41 -0.39 -2.83; Si -0.85 2.27 2.08; Si -3.06 1.19 -0.12; C 0.41 -0.59 -3.21; C -1.07 -3.08 -0.62; H 1.60 2.74 1.13; C -1.97 2.71 0.60; C 2.27 2.69 0.28"}, "hops": [{"top_eV": 0.82, "neighbours_at_the_top_Å": "H 2.23, H 2.29, H 2.37, H 2.48, H 2.70, H 2.75, H 2.79", "next_site_eV": 0.21, "neighbours_there_Å": "H 2.35, H 2.36, H 2.40, H 2.42, H 2.62, H 2.73, H 2.73, H 2.75, H 2.82", "guest_moves_Å": 4.2, "film's_largest_move_Å": 1.5, "lesser_sites_passed": 1}, {"top_eV": 1.72, "neighbours_at_the_top_Å": "H 2.17, H 2.36, H 2.40, H 2.43, H 2.43, H 2.47, C 3.09", "next_site_eV": 0.22, "neighbours_there_Å": "H 2.28, H 2.53, H 2.69, H 2.69, H 2.78, H 2.79, H 2.84, H 2.89, H 2.93, H 3.06, H 3.06", "guest_moves_Å": 5.8, "film's_largest_move_Å": 0.7, "lesser_sites_passed": 1}, {"top_eV": 2.34, "neighbours_at_the_top_Å": "H 2.19, H 2.29, H 2.46, H 2.57, H 2.62, H 2.82, H 2.83, Si 2.87", "next_site_eV": 0.66, "neighbours_there_Å": "H 2.41, H 2.47, H 2.49, H 2.52, H 2.55, H 2.60, H 2.75, H 2.92", "guest_moves_Å": 4.4, "film's_largest_move_Å": 0.5}, {"top_eV": 0.96, "neighbours_at_the_top_Å": "H 2.24, H 2.25, H 2.59, H 2.60, H 2.63, H 2.71, H 2.73", "next_site_eV": 0.31, "neighbours_there_Å": "H 2.39, H 2.44, H 2.46, H 2.53, H 2.57, H 2.76, H 2.89, H 3.00, H 3.11", "guest_moves_Å": 3.9, "film's_largest_move_Å": 1.7, "lesser_sites_passed": 2}], "film's_bonds_changed_at_the_end": "none", "lasting_change_in_the_film_eV": 0.06}}, "cell 3": {"search": "116 pulls and 5 bands met 15 sites and 9 converged saddles, in 4,270 force calls, of which the last 3,806 gained little or nothing.", "barrier_eV": {"r²SCAN": 1.26, "r²SCAN+rVV10": 1.28, "PBEsol": 1.07, "HSE06": 1.18, "DD-PBE0": 1.18}, "r²SCAN": {"lowest_site": {"film's_bonds_changed": "none", "neighbours_Å": "H 2.60, H 2.63, H 2.64, H 2.93, H 2.97, H 3.03, H 3.06, H 3.08", "cell's_moment_μB": 0, "film's_strain_energy_eV": 0.11, "atoms_within_3.6_Å_of_the_guest_xyz": "H 0.70 2.41 -0.70; H -1.32 -2.23 0.40; H 0.82 -2.41 -0.70; H -2.04 -1.70 -1.24; H 0.54 -1.51 2.50; H 0.17 2.84 0.90; H -1.70 2.26 -1.08; H 0.38 -1.00 -2.86; H 2.73 1.23 -0.70; H -2.08 -0.28 -2.32; H 2.27 0.30 2.17; C 0.45 3.26 -0.08; H -1.35 0.52 3.02; C -2.50 -1.27 -2.14; H 2.43 -2.46 0.76; C 1.45 -2.96 -1.41; H 0.35 2.51 -2.54"}, "highest_top": {"distance_from_the_lowest_site_Å": 8.8, "film's_bonds_changed_since_then": "none", "neighbours_Å": "H 2.24, H 2.29, H 2.40, H 2.52, H 2.55, H 2.63, H 2.71", "cell's_moment_μB": 0, "film's_strain_energy_eV": 0.73, "atoms_within_3.6_Å_of_the_guest_xyz": "H 0.89 -2.01 -0.42; H -2.01 -1.09 0.00; H 0.88 2.23 0.13; H -1.32 1.43 1.60; H 2.26 1.14 -0.30; H -2.08 0.71 -1.44; H 1.14 1.42 2.01; C 1.80 2.12 -0.42; C -2.13 -2.11 0.37; H -1.54 -2.26 1.28; H 1.61 2.28 -1.48; C -1.99 0.60 -2.52; H -0.14 -1.35 -3.04; H -1.22 1.30 -2.88; H -0.70 3.29 -0.56; Si -0.88 2.83 1.91; C 0.91 2.37 2.51"}, "hops": [{"top_eV": 0.83, "neighbours_at_the_top_Å": "H 2.45, H 2.45, H 2.46, H 2.53, H 2.56", "next_site_eV": 0.41, "neighbours_there_Å": "H 2.58, H 2.60, H 2.66, H 2.67, H 2.90, H 2.94, H 3.08, H 3.10", "guest_moves_Å": 4.7, "film's_largest_move_Å": 1.7, "lesser_sites_passed": 1}, {"top_eV": 1.26, "neighbours_at_the_top_Å": "H 2.24, H 2.29, H 2.40, H 2.52, H 2.55, H 2.63, H 2.71", "next_site_eV": 0.0, "neighbours_there_Å": "H 2.60, H 2.63, H 2.64, H 2.93, H 2.97, H 3.03, H 3.06, H 3.07", "guest_moves_Å": 7.1, "film's_largest_move_Å": 0.4, "lesser_sites_passed": 1}], "film's_bonds_changed_at_the_end": "none", "lasting_change_in_the_film_eV": 0.0}}}, "run_times": ["further relaxations at one charge, in r²SCAN at the searches' cutoff, in our DFT code, 3 runs (145 atoms): 44 to 67 s each on one H100.", "a stretch of the search for hops, in r²SCAN at the searches' cutoff, in our DFT code, 3 runs (145 atoms): 408 to 665 s each on one H100.", "single points in r²SCAN, with the search for lower states, in our DFT code, 9 runs (144 to 145 atoms): 46 to 357 s each on 8 vCPUs (AMD EPYC 9755).", "single points in r²SCAN, then r²SCAN+rVV10, then PBEsol, with the search for lower states, in our DFT code, 6 runs (145 atoms): 70 to 119 s each on 8 vCPUs (AMD EPYC 9755).", "single points in HSE06, then DD-PBE0, with the search for lower states, in our DFT code, 6 runs (145 atoms): 13 to 21 s each on one H100.", "relaxations of the film with the guest taken out, in r²SCAN at the searches' cutoff, in our DFT code, 3 runs (144 atoms): 144 to 157 s each on 4 vCPUs (AMD EPYC 9755)."]}